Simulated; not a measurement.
{"formula": "MoCrGa", "space_group": "I4mm", "property": "orbital make-up of the electronic states", "method": {"name": "r²SCAN, with Löwdin's projections of the states", "program": "our DFT code", "known_error": "In our tests on 61 crystals, our DFT code and VASP agreed within 0.05 eV on a centre and 1 point on a share nine times in ten, but another choice of orbitals often changes a share by 10 to 60% of itself, and typically moves a centre by 0.1 eV, or by 0.3 for an early metal's d and 0.7 for a metal's p."}, "notes": ["Our DFT code projects the states on free atoms' orbitals, made orthogonal by Löwdin's method, and our own script averages over energy, so counts and shares are approximate.", "A shell's centre is the mean energy of the middle 80% of its filled states, over all its element's atoms, and its marks are the means around their 10% and 90% points. Its count includes its share of the bonds, so a formally empty shell has one too.", "Energies are from the Fermi level, and states are counted down to −17 eV. A shell may have gaps between its marks, so its centre is a mean and needn't be a level. Weight in a distant band can pull a mark far out, and the centre too.", "Densities of states are of both spins, and are converged to about 5%, except beside narrow peaks and in dips. Those at the Fermi level are averaged over about 0.1 eV, so beside a steep edge they take in its tail.", "The rest of the states lies in shells that aren't named, such as most elements' outer s, or in no orbital, as between the atoms. Most metals' empty p shells aren't projected on, so their neighbours' counts and shares take in part of that weight.", "The remaining notes are on the crystal's structure and ground state.", "r²SCAN puts the magnetic metals Cr, Fe and Co too low in energy beside many of their compounds, so one that has been made can seem unstable, most of all where that element is among its competing phases.", "r²SCAN can give a metal moments that are too large, or that the real one lacks, and can choose the wrong order."], "values": {"filled_shells": {"Mo 4d": {"electrons_per_atom": 5.3, "centre_eV": -2.54, "lower_mark_eV": -5.1, "upper_mark_eV": -0.8}, "Cr 3d": {"electrons_per_atom": 5.1, "centre_eV": -2.27, "lower_mark_eV": -4.2, "upper_mark_eV": -0.8}, "Ga 4s": {"electrons_per_atom": 1.0, "centre_eV": -7.51, "lower_mark_eV": -9.4, "upper_mark_eV": -3.6}, "Ga 4p": {"electrons_per_atom": 2.3, "centre_eV": -3.57, "lower_mark_eV": -7.0, "upper_mark_eV": -1.3}}, "states_at_the_fermi_level_per_eV_per_atom": 0.3, "mean_states_per_eV_per_atom_in_ranges_from_the_fermi_level": {"−1.5 to 0 eV": 0.72, "−0.3 to 0 eV": 0.24, "0 to 0.3 eV": 0.38, "0 to 1.5 eV": 0.81}, "shares_at_the_fermi_level_percent": {"Cr 3d": 54, "Mo 4d": 36, "Ga 4p": 4, "Ga 4s": 1, "the rest": 5}, "states_at_the_fermi_level_per_eV_per_atom_of_its_element": {"Mo 4d": 0.32, "Cr 3d": 0.48, "Ga 4s": 0.007, "Ga 4p": 0.038}}, "structure": {"cell": {"a": 3.145, "c": 8.64}, "sites": [["Mo", "2a", 0, 0, 0], ["Cr", "2a", 0, 0, 0.35], ["Ga", "2a", 0, 0, 0.6787]], "relaxed_in": "r²SCAN", "starting_structure": "a calculated one from the Alexandria database"}, "ground_state": {"method": "r²SCAN", "program": "our DFT code", "energy_above_hull_meV_per_atom": 142, "magnetic_order": "antiferromagnetic"}, "notes_on_the_results": {"notes": ["Within 1.5 eV of the Fermi level the density of states, per eV and atom and averaged over about 0.1 eV, is highest (1.27) at +1.45 eV. Within 1.5 eV of the Fermi level it is lowest (0.23) at −0.20 eV."]}, "run_times": {"this_property": ["Our DFT code, r²SCAN single point with density of states (6 atoms, 484 k-points, 3,528-point k-mesh for the density of states, spin-polarised): 31 s on 16 vCPUs (Intel Xeon)."]}}